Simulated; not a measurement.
{"formula": "NaNiIrF6", "space_group": "P-31c", "property": "magnetic ordering temperature, exchange couplings and magnons", "method": {"name": "r²SCAN+U (U = 2.4 eV on Ni) fit to collinear orders' energies, with a classical Monte Carlo", "program": "The DFT code and UppASD 6.0.2", "known_error": "On oxides and fluorides with a U it was mostly too low, and came within a quarter of the measured ordering temperature for 7 of 9 in our first test but only 1 of 11 in a second, where it gave 0.1 to 2 times the measured one, and it was far too high for a ferromagnetic iodide."}, "notes": ["These values belong to the calculated collinear order, which may well not be the real one, and another order would have others.", "The couplings are from the energies of collinear orders, with the relaxed crystal held. 10 runs were made, in cells of up to 36 atoms. The k-meshes have 24 to 48 points.", "The values leave out spin–orbit coupling.", "The remaining notes are on the crystal's structure and ground state.", "In our tests on five chlorides and bromides, the gap in r²SCAN with a U was up to 1.5 eV too narrow. We have tested no fluoride, whose gap may be several eV too narrow.", "With spin–orbit coupling a gap in r²SCAN+U is usually too narrow, so it needn't be nearer the real one than the gap without.", "r²SCAN+U can choose the wrong magnetic order, or give one to a crystal that really has none."], "caution": "The crystal's structure or ground state is in some doubt; see the notes after the results.", "values": {"curie_temperature_K": null}, "structure": {"cell": {"a": 5.309, "c": 9.518}, "sites": [["Na", "2b", 0, 0, 0], ["Ni", "2c", "1/3", "2/3", 0.25], ["Ir", "2d", "2/3", "1/3", 0.25], ["F", "12i", -0.0001, 0.351, 0.6401]], "relaxed_in": "r²SCAN+U (U = 2.4 eV on Ni)", "starting_structure": "a calculated one from the Alexandria database"}, "ground_state": {"method": "r²SCAN+U", "program": "dft", "energy_above_hull_meV_per_atom": 40, "magnetic_order": "ferromagnetic", "kind_of_order_is_decided_in_this_method": false}, "notes_on_the_results": {"notes": ["They are fitted to E = −Σ J e·e over pairs of unit vectors, so a positive J favours parallel spins. There are 3 couplings, out to 7.8 Å, which take in those of longer bonds. The fit misses the energies by 0.00 meV per spin, where those energies span 0.03 meV per spin. The spins are Ni 2.0 μB, by the orders' net moments.", "No coupling reaches 0.01 meV, so its spins are as good as free, and there are no values.", "The remaining notes are on the crystal's structure and ground state.", "The magnetic order is undecided, since the lowest states are too close to rank with confidence.", "The gap depends on the order: in r²SCAN+U and on the same k-points, another state, with opposed spins and no net moment, has a gap that is 0.08 eV wider."]}, "run_times": {"this_property": ["r²SCAN+U single point, 2 runs (18 atoms, 48 k-points, spin-polarised): 24 to 33 s each on 4 vCPUs (Intel Xeon).", "r²SCAN+U single point, 8 runs (36 atoms, spin-polarised): from 11 s (48 k-points) to 36 s (24 k-points) on 16 vCPUs, summing to 3.2 min.", "Together these used 56 vCPU-minutes."]}}